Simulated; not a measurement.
{"formula": "CaRuO4", "space_group": "I4_1/amd", "property": "Bader charges", "method": {"name": "r²SCAN, with Bader's analysis of the density", "program": "our DFT code", "known_error": "In our tests on over 100 crystals, our DFT code's and VASP's mean charges of an element differed by 0.01 e in the median, and by about 0.3 e at most, in perchlorates, where our DFT code's match a calculation with all the electrons."}, "notes": ["A Bader charge is not an oxidation state: in a salt it's usually smaller, and in an alloy it also counts how the atoms share the space.", "Our own script averages the atoms' charges, and gives any maximum of the density on a bond between two like atoms of a non-metal or metalloid to those atoms.", "The remaining notes are on the crystal's structure and ground state.", "r²SCAN can choose the wrong magnetic order, or give one to a crystal that really has none."], "caution": "The crystal's structure or ground state is in some doubt; see the notes after the results.", "structure": {"origin_choice": 2, "cell": {"a": 7.367, "c": 6.514}, "sites": [["Ca", "4a", 0, 0.75, 0.125], ["Ru", "4b", 0, 0.25, 0.375], ["O", "16h", 0, 0.0651, 0.2021]], "relaxed_in": "r²SCAN", "starting_structure": "a calculated one from the Alexandria database"}, "values": {"mean_charges_e": {"Ca": 1.66, "Ru": 2.12, "O": -0.94}, "mean_basin_volumes_Å3": {"Ca": 11.6, "Ru": 12.5, "O": 16.1}}, "ground_state": {"method": "r²SCAN", "program": "our DFT code", "energy_above_hull_meV_per_atom": 57, "magnetic_order": "antiferromagnetic"}, "notes_on_the_results": {"notes": ["The remaining notes are on the crystal's structure and ground state.", "Another structure of this formula, one from OQMD in space group Pbcn, lies 53 meV per atom below the crystal.", "Without a U, the gap in r²SCAN of a compound with moments on an open d shell can be several times too narrow.", "The ground state leaves out spin–orbit coupling, which is strong on Ru, and can change or remove the moments, and with them the order and any gap."]}, "run_times": {"this_property": ["Our DFT code, r²SCAN single point with Bader charges (12 atoms, 6×6×6 k-mesh, spin-polarised): 50 s on 4 vCPUs (AMD EPYC)."]}}